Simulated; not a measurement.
{"formula": "CdC2O4·3H2O", "space_group": "P-1", "property": "Seebeck coefficient against doping and temperature", "of": {"carriers": "holes"}, "method": {"name": "Boltzmann equation at a constant relaxation time, on HSE06's bands with spin–orbit coupling, as our own script fitted them to its levels and r²SCAN's", "program": "The DFT code and BoltzTraP2 26.3.1", "known_error": "In our only tests with gaps over 1 eV in r²SCAN, on three oxides and TiCoSb, whose gaps reach 2.2 eV, it fell short of all 14 measured coefficients, typically by a third."}, "notes": ["BoltzTraP2 interpolated the bands from 173 k-points that symmetry leaves distinct, and misses further points near the edges by about 2 meV.", "Each mass is that of one parabolic band with as many holes and the same conductivity or Seebeck coefficient.", "The values without an axis are for grains of all orientations side by side. In so low a symmetry the axes are the conductivity's principal ones, which are found anew at each doping and temperature.", "While one sign of carrier conducts, the coefficient depends on how the relaxation time changes with energy, and not on its length. The second set of values has scattering in proportion to the density of states, which in doped crystals missed measurements by more, nearly always falling short, and sometimes had the wrong sign.", "Doping only moves the Fermi level in the static crystal's bands, which is crude at 10²¹ per cm³. Phonon drag and polarons are left out, and whether the crystal can be so doped or so heated isn't calculated.", "The remaining notes are on the crystal's structure and ground state.", "The gap in r²SCAN+rVV10 is typically 20 to 30% too narrow, by our tests."], "caution": "Some of these results are doubtful; see the notes after them.", "structure": {"cell": {"a": 5.98, "b": 6.501, "c": 8.352, "alpha": 74.53, "beta": 73.57, "gamma": 80.72}, "sites": [["Cd", "2i", 0.0497, 0.2978, 0.2049], ["H", "2i", 0.0379, 0.8887, 0.1445], ["H", "2i", 0.2405, 1.0093, 0.5678], ["H", "2i", 0.2815, 0.9023, 0.1683], ["H", "2i", 0.3969, 0.8386, 0.6808], ["H", "2i", 0.388, 0.7619, 0.4148], ["H", "2i", 0.3986, 0.3041, 0.722], ["C", "2i", 0.0592, 0.3961, 0.5486], ["C", "2i", 0.4325, 0.584, 0.9414], ["O", "2i", 0.0875, 0.3937, 0.6928], ["O", "2i", 0.1183, 0.2423, 0.4771], ["O", "2i", 0.1581, -0.0133, 0.1135], ["O", "2i", 0.2215, 0.5566, 0.9622], ["O", "2i", 0.2868, 0.8551, 0.6087], ["O", "2i", 0.4318, 0.7231, 0.3034], ["O", "2i", 0.459, 0.2673, 0.1641]], "relaxed_in": "r²SCAN+rVV10", "starting_structure": "a measured one from the Crystallography Open Database"}, "values": {"net_doping_per_cm3": [1e+18, 1e+19, 1e+20, 1e+21], "seebeck_coefficient_microvolt_per_K": {"300 K": [761, 563, 364, 164], "600 K": [800, 602, 403, 202], "900 K": [830, 632, 434, 235]}, "seebeck_coefficient_with_scattering_by_density_of_states_microvolt_per_K": {"300 K": [736, 538, 343, 164], "600 K": [800, 602, 403, 205], "900 K": [838, 640, 442, 244]}, "seebeck_coefficient_by_axis_microvolt_per_K": {"best conducting": {"300 K": [756, 558, 360, 160], "600 K": [792, 594, 395, 194], "900 K": [817, 619, 420, 220]}, "second": {"300 K": [771, 573, 375, 176], "600 K": [818, 619, 421, 220], "900 K": [857, 658, 460, 263]}, "third": {"300 K": [763, 564, 365, 161], "600 K": [799, 601, 402, 201], "900 K": [824, 626, 427, 228]}}, "conductivity_over_relaxation_time_1e18_per_ohm_m_s": {"300 K": [0.0048, 0.048, 0.48, 4.4], "600 K": [0.0035, 0.035, 0.34, 3.2], "900 K": [0.0027, 0.027, 0.27, 2.6]}, "conductivity_over_relaxation_time_by_axis_1e18_per_ohm_m_s": {"best conducting": {"300 K": [0.0086, 0.086, 0.85, 7.7], "600 K": [0.0058, 0.058, 0.58, 5.3], "900 K": [0.0044, 0.043, 0.43, 4.0]}, "second": {"300 K": [0.0037, 0.037, 0.36, 3.5], "600 K": [0.0029, 0.029, 0.29, 2.8], "900 K": [0.0025, 0.025, 0.25, 2.4]}, "third": {"300 K": [0.0023, 0.023, 0.23, 2.1], "600 K": [0.0017, 0.017, 0.16, 1.5], "900 K": [0.0013, 0.013, 0.13, 1.2]}}, "fermi_level_below_the_valence_band_top_eV": {"300 K": [-0.17, -0.11, -0.05, 0.02], "600 K": [-0.4, -0.28, -0.16, -0.03], "900 K": [-0.63, -0.45, -0.27, -0.08]}, "conductivity_mass_in_electron_masses": {"300 K": [5.8, 5.8, 5.9, 6.4], "600 K": [8.1, 8.1, 8.2, 8.8], "900 K": [10, 10, 10, 11]}, "seebeck_mass_in_electron_masses": {"300 K": [7.9, 7.9, 7.9, 7.0], "600 K": [5.4, 5.4, 5.3, 4.9], "900 K": [4.5, 4.5, 4.5, 4.3]}, "highest_power_factor_over_relaxation_time_1e10_W_per_m_K2_s": {"300 K": 12, "600 K": 13, "900 K": 14}, "doping_at_that_power_factor_per_cm3": {"300 K": 7e+20, "600 K": 1e+21, "900 K": 1e+21}, "seebeck_coefficient_at_that_power_factor_microvolt_per_K": {"300 K": 191, "600 K": 202, "900 K": 235}, "gap_of_these_bands_eV": 5.39}, "ground_state": {"method": "r²SCAN+rVV10", "program": "dft", "energy_above_hull_meV_per_atom": 37, "magnetic_order": "none"}, "notes_on_the_results": {"notes": ["The holes are so heavy that they may hop rather than move in bands, which the calculation assumes.", "The bands are r²SCAN's, corrected by a fit to HSE06's own levels at 38 k-points. Near the edges the fit misses a point that is left out of it by about 4 meV, on average.", "The bands have a gap of 5.39 eV, against a gap of 4.06 eV in r²SCAN with spin–orbit coupling.", "Within 0.3 eV of their top, the valence bands have maxima at Γ (one valley) and at the zone-boundary point k = (0, 0, 0.5) (one valley, 0.29 eV lower). Here k is in the reciprocal axes of the conventional cell. Valleys with a barrier of under 15 meV between them count as one.", "The highest power factor is sought among the dopings of 10¹⁷ to 10²¹ per cm³ that give the coefficient the carriers' own sign, and leave the Fermi level within 0.5 eV of the gap. At 600 and 900 K it is still rising at one of those limits."]}, "run_times": {"this_property": ["r²SCAN single point, 2 runs (32 atoms): 7 s (40 k-points) and 16 s (140 k-points) on 16 vCPUs (AMD EPYC).", "r²SCAN single point with band energies, 3 runs (32 atoms, 40 k-points): from 9 s (bands at 15 k-points) to 24 s (bands at 84 k-points) on 16 vCPUs (AMD EPYC), summing to 48 s.", "r²SCAN+SOC single point with band energies, 5 runs (32 atoms, 40 k-points): from 16 s (bands at 8 k-points) to 53 s (bands at 90 k-points) on 16 vCPUs (AMD EPYC), summing to 2.9 min.", "Gaussian-process model of a hybrid's correction to the bands, 3 runs: 1 to 2 s each on 4 vCPUs (Intel Xeon), summing to 5 s.", "HSE06+SOC single point with band energies, 2 runs (32 atoms, 12 k-points, light settings): 2.1 min (bands at 12 k-points) and 2.6 min (bands at 18 k-points) on 16 vCPUs (AMD EPYC).", "BoltzTraP2, band interpolation and Boltzmann transport (32 atoms, 12 bands, 173 irreducible k-points): 4 s on 4 vCPUs (Intel Xeon).", "BoltzTraP2, band interpolation and search for valleys (32 atoms, 12 bands, 173 irreducible k-points): 2 s on 4 vCPUs (Intel Xeon).", "Together these used 2.3 vCPU-hours."]}}